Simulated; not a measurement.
{"formula": "Ag3MnBr2Cl6", "space_group": "P-1", "property": "Bader charges", "method": {"name": "r²SCAN+U+rVV10 (U = 1.7 eV on Mn), with Bader's analysis of the density", "program": "our DFT code", "known_error": "In our tests on over 100 crystals, our DFT code's and VASP's mean charges of an element differed by 0.01 e in the median, and by about 0.3 e at most, in perchlorates, where our DFT code's match a calculation with all the electrons."}, "notes": ["A Bader charge is not an oxidation state: in a salt it's usually smaller, and in an alloy it also counts how the atoms share the space.", "Our own script averages the atoms' charges, and gives any maximum of the density on a bond between two like atoms of a non-metal or metalloid to those atoms.", "Electrons between the atoms, as in an electride, count as an atom's unless the density has a maximum there.", "The remaining notes are on the crystal's structure and ground state.", "r²SCAN+U+rVV10 can choose the wrong magnetic order, or give one to a crystal that really has none."], "caution": "The crystal's structure or ground state is in some doubt; see the notes after the results.", "structure": {"cell": {"a": 5.781, "b": 7.463, "c": 7.519, "alpha": 61.15, "beta": 88.18, "gamma": 88.11}, "sites": [["Ag", "1a", 0, 0, 0], ["Ag", "1b", 0, 0, 0.5], ["Ag", "1e", 0.5, 0.5, 0], ["Mn", "1g", 0, 0.5, 0.5], ["Br", "2i", 0.2852, 0.1508, 0.1837], ["Cl", "2i", 0.2232, 0.6641, 0.6287], ["Cl", "2i", 0.2407, 0.6684, 0.146], ["Cl", "2i", 0.2483, 0.2247, 0.6456]], "relaxed_in": "r²SCAN+U+rVV10 (U = 1.7 eV on Mn)", "starting_structure": "a calculated one from the Alexandria database"}, "values": {"mean_charges_e": {"Ag": 0.73, "Mn": 1.59, "Br": -0.31, "Cl": -0.52}, "mean_basin_volumes_Å3": {"Ag": 17.8, "Mn": 9.8, "Br": 31.1, "Cl": 26.4}}, "ground_state": {"method": "r²SCAN+U+rVV10", "program": "our DFT code", "energy_above_hull_meV_per_atom": 42, "magnetic_order": "ferromagnetic", "kind_of_order_is_decided_in_this_method": false}, "notes_on_the_results": {"notes": ["The remaining notes are on the crystal's structure and ground state.", "The magnetic order is undecided, since an order that lay near or below parallel spins in rougher runs has no final run on this structure.", "The crystal comes out as a metal with its U, which suits insulators: a U favours moments, and an order of charges or orbitals that would open a gap can be missed.", "r²SCAN+U+rVV10 can leave a compound of trivalent Mn without a gap, and in another magnetic order, where the real one is an insulating antiferromagnet.", "The search for its ground state included starts in which octahedra of Mn had been given a Jahn–Teller distortion, and the lowest state came from those. Other distortions weren't searched for, so the crystal may be unstable against one.", "Its competing phases had fewer starts in their searches, so one with Mn may have a lower state too, which would raise the energy above the hull."]}, "run_times": {"this_property": ["Our DFT code, r²SCAN+U+rVV10 single point with Bader charges (24 atoms, 210 k-points, spin-polarised): 6.3 min on 16 vCPUs (Intel Xeon)."]}}